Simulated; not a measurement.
{"formula": "Sc4In3Ge", "space_group": "Pmm2", "property": "relaxed structure and formation energy", "method": {"name": "r²SCAN", "program": "dft", "known_error": "On alloys and other crystals with few anions or none in our tests, it missed measured formation enthalpies by 0.05 eV per atom and volumes by 1.5% on average. Its competing phases and elements may have used any of our builds. Put on one zero, their energies agreed within 0.13 meV per atom in nine of ten, but about one magnetic run in fifty ended in another state."}, "notes": ["A learned potential took the relaxation's first steps, and DFT finished it. No distortion of lower symmetry was looked for, except any that an order of spins or orbitals brings, so the crystal may be unstable against one.", "The hull is built from a list of measured and predicted phases of these elements, in the same method. Most of those were relaxed by a learned potential and then loosely by DFT, which in a few left the potential's cell as it was.", "In our tests the cohesive energies of 22 transition metals missed by 0.4 eV per atom on average, and a compound carries its elements' errors in proportion.", "The states at the Fermi level are averaged over about 0.1 eV.", "A label such as Sc1 counts that element's sites, in the structure's order.", "The formation energy is relative to hcp Sc (ferromagnetic in r²SCAN, unlike the real metal; the moments lower that metal by about 40 meV per Sc atom), tetragonal In and diamond Ge.", "Our list of phases has no other structure of this formula, so none was compared."], "values": {"formation_energy_eV_per_atom": -0.532, "energy_above_hull_meV_per_atom": 123, "cohesive_energy_eV_per_atom": 3.93, "band_gap_eV": 0.0, "states_at_fermi_level_per_eV_per_atom": 0.82, "unenhanced_sommerfeld_coefficient_mJ_per_K2_per_mol_of_atoms": 1.93, "density_g_per_cm3": 5.41, "volume_Å3_per_atom": 22.91, "magnetic_order": "none", "dimensions_of_bonding": 3, "is_polar": true, "nearest_neighbours_Å": {"In–Ge": 2.76, "Sc–Ge": 2.8, "In–In": 2.84, "Sc–In": 2.92}, "neighbours": {"Sc1": "3 In (1 at 2.92 and 2 at 3.15 Å), 4 Ge at 2.97 Å and 2 Sc at 3.41 Å", "Sc2": "7 In (5 at 2.97 and 2 at 3.23 Å) and 2 Sc at 3.61 Å", "Sc3": "5 In (4 at 2.97 and 1 at 2.99 Å), 2 Ge at 3.14 Å and 2 Sc at 3.41 Å", "Sc4": "1 Ge at 2.80 Å, 6 In (4 at 2.99 and 2 at 3.32 Å) and 2 Sc at 3.61 Å", "In1 and In3": "2 In at 2.84 Å and 7 Sc at 2.92 to 3.32 Å", "In2": "2 Ge at 2.76 Å and 7 Sc (5 at 2.97 and 2 at 3.15 Å)", "Ge": "2 In at 2.76 Å and 7 Sc (1 at 2.80, 4 at 2.97 and 2 at 3.14 Å)"}, "lowest_mixture_of_other_formulas": [{"formula": "ScIn", "space_group": "P4/mmm", "share_of_atoms": 0.417, "formation_energy_eV_per_atom": -0.556, "structure_is_from": "the Materials Project"}, {"formula": "Sc5Ge3", "space_group": "P6_3/mcm", "share_of_atoms": 0.333, "formation_energy_eV_per_atom": -0.919, "structure_is_from": "the Materials Project"}, {"formula": "ScIn2", "space_group": "Cmmm", "share_of_atoms": 0.25, "formation_energy_eV_per_atom": -0.467, "structure_is_from": "the Materials Project"}], "energy_above_that_mixture_meV_per_atom": 123}, "structure": {"cell": {"a": 4.046, "b": 4.253, "c": 10.652}, "sites": [["Sc", "1a", 0, 0, 0], ["Sc", "1b", 0, 0.5, 0.497], ["Sc", "1c", 0.5, 0, 0.2579], ["Sc", "1d", 0.5, 0.5, 0.7778], ["In", "1a", 0, 0, 0.7257], ["In", "1b", 0, 0.5, 0.2178], ["In", "1c", 0.5, 0, 0.5385], ["Ge", "1d", 0.5, 0.5, 0.0409]], "relaxed_in": "r²SCAN", "before_relaxation": {"source": "a guess, made by putting other elements into a known structure and scaling its cell", "space_group": "Pmm2", "cell": {"a": 3.992, "b": 4.247, "c": 10.623}, "sites": [["Sc", "1a", 0, 0, 0], ["Sc", "1b", 0, 0.5, 0.4993], ["Sc", "1c", 0.5, 0, 0.2741], ["Sc", "1d", 0.5, 0.5, 0.7767], ["In", "1a", 0, 0, 0.7219], ["In", "1b", 0, 0.5, 0.2216], ["In", "1c", 0.5, 0, 0.5544], ["Ge", "1d", 0.5, 0.5, 0.0531]]}}, "notes_on_the_results": {"notes": ["No lower state came from starting with parallel or opposed spins."]}, "run_times": {"relaxation_and_ground_state": ["The learned potential PET-MAD, first guess at the structure, which DFT may not use (8 atoms): 16 s on 4 vCPUs (AMD EPYC).", "r²SCAN single point, 13 runs (8 atoms): from 15 s (192 k-points, light settings) to 37 s (192 k-points, spin-polarised, light settings) on 4 vCPUs (AMD EPYC), summing to 6.6 min.", "r²SCAN relaxation (8 atoms, 200 k-points, 9 steps): 21 s on 16 vCPUs (AMD EPYC).", "r²SCAN single point with band energies (8 atoms, 240 k-points, bands at 240 k-points): 11 s on 16 vCPUs (AMD EPYC).", "Together these used 36 vCPU-minutes."]}}